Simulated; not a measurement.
{"material": "amorphous SiO₂/largely crystalline HfO₂ with an oxide layer of 75% Ho and 25% Gd", "family": "dipole layers between amorphous silica and largely crystalline hafnia", "design": {"dopant": "Ho", "codopant": "Gd", "share": 25}, "added_cations_1e14_per_cm2": {"Gd": 1.81, "Ho": 5.44}, "method": "Learned potentials made this structure. NEP89 quenched the two films, and PET-MAD relaxed them, and then, with every mass set to 25 u, melted the middle of the stack at 5000 K, held it at 3200 K for 4.5 ps, cooled it to 1400 K in 9 ps and then to 100 K, and relaxed it. r²SCAN in VASP at 420 eV (PAW, Γ point, dipole correction) then relaxed it for up to 12 steps, towards 0.12 eV/Å. Atoms tagged 0 stayed where the potentials put them, and those tagged 2 moved as one body. A threshold shift is the vacuum step of a blank, which is the same stack with a layer of HfO₂, less this stack's. The learned potential is poor for open 4f shells, so it melted Y in place of Gd, and only the DFT relaxation tells the two apart. There Gd is trivalent, with its 4f electrons held in the core, so their levels are left out of the gap. The learned potential is poor for open 4f shells, so it melted Y in place of Ho, and only the DFT relaxation tells the two apart. There Ho is trivalent, with its 4f electrons held in the core, so their levels are left out of the gap. Our DFT code has no PAW file of Eu, Gd or Yb with 4f in the core, so VASP calculated these cells. The undoped ones are our DFT code's.", "check_against_measurements": "This method missed its check: for six elements, differences between mean shifts were 0.32 V off, where 0.25 was allowed and predicting no change gives 0.44. That supports a large change's direction, and not its size. The other quantities are unchecked. Measured with Gd alone, in other stacks: about −0.35 V from a cap of unknown dose, though +0.11 V without the gate's silicon overlayer (Caraveo-Frescas et al., Applied Physics Letters, 2012). No measured shift was compared for Ho.", "limits": "There is no silicon channel, gate metal or fixed charge, and the layer was put at the interface by hand. The potentials have no explicit long-range electrostatics. PET-MAD's energies favour large dipoles more than r²SCAN's do, so it probably exaggerates differences between layers. The slab's free faces can set its gap. The melt's height is fixed by an assumed volume for each oxide, which the added thickness mostly repeats.", "note": "This is one small glass. Its step scatters from glass to glass by 0.6 to 1.2 V, depending on the layer, so only the mean of many is a prediction. A state's shares are of its weight inside VASP's PAW spheres, and another division would give other shares.", "caution": "Some of these results are doubtful; see the notes after them.", "zero_of_the_shifts": "The blank only adds HfO₂ to HfO₂, which should shift nothing, yet its vacuum step lies 0.26 ± 0.05 V from that of the stack with no layer, for an unknown cause. So the zero of these shifts is unsure by about that much, and those from the blank were mostly more negative than the measured ones. This layer's mean shift is negative from the blank and positive from the stack with no layer, so the calculation doesn't show which way it moves a threshold.", "threshold_shift_of_all_cells_V": {"mean": -0.245, "standard_error": 0.076, "cells": 127, "mean_from_the_stack_with_no_layer": 0.015}, "r2SCAN": {"vacuum_step_hafnia_less_silica_eV": 0.366, "slab_gap_eV": 3.8, "highest_filled_state_shares": {"O": 0.95, "Si": 0.0, "Hf": 0.05, "Ho": 0.0, "Gd": 0.0}, "lowest_empty_state_shares": {"O": 0.46, "Si": 0.21, "Hf": 0.09, "Ho": 0.2, "Gd": 0.04}, "threshold_shift_V": -2.056, "largest_force_left_eV_per_angstrom": 0.129, "dopants": {"Gd": {"effective_coordination_number": 5.16, "oxygen_bond_angstrom": 2.277, "share_of_its_oxygens_on_Si": 0.45, "share_of_its_oxygens_on_Hf": 0.55}, "Ho": {"effective_coordination_number": 5.06, "oxygen_bond_angstrom": 2.253, "share_of_its_oxygens_on_Si": 0.72, "share_of_its_oxygens_on_Hf": 0.38}}, "Si_O_Si_bridges": 39, "oxygens_on_one_Si": 19, "O_O_bonds": 0}, "structure_from_the_learned_potentials": {"cell_angstrom": [10.5, 10.5, 29.0], "elements": "O O O O O O O O O Si O O Si Si O Si Si Si O O O O O O O Si O O O O O Si O O O O O O O O O O Si Si Si O Si O O O Si O O O Si Si O O Si Si Si O Si O Si Si O O Si O Si Si O Hf O O O O O O O Hf Hf O O O Hf Hf O Hf O O O Hf Hf O Hf O O O Hf O O O O O O Hf O O O O Hf O O Hf O Hf Hf O O O O Hf O Hf O O O O O Hf O Hf Hf O Hf Hf O Hf O Hf O O Ho O Ho Ho Ho O O O O Ho O O O O O O Gd O Ho Gd", "tags": "10010001001010111010110111011000110111100011001000000010111011111011000022212112122111212112221111111212121121222111112212211211122222122122212211111111111111111111", "positions_angstrom": [[4.168, 0.728, 9.608], [7.977, 2.748, 6.837], [0.426, 9.484, 7.42], [5.069, 7.666, 12.283], [2.584, 2.646, 5.71], [4.185, 0.449, 6.171], [9.515, 9.741, 5.233], [1.589, 5.58, 9.844], [2.039, 4.202, 7.736], [7.746, 1.691, 8.033], [0.34, 9.957, 12.45], [6.371, 1.012, 7.576], [3.341, 1.948, 8.941], [0.568, 9.525, 5.793], [10.133, 5.494, 12.162], [5.054, 4.309, 9.115], [3.331, 3.696, 11.503], [9.56, 9.828, 8.208], [3.78, 8.662, 10.164], [1.297, 8.131, 5.296], [8.822, 5.879, 10.069], [6.058, 1.45, 11.963], [8.597, 4.931, 5.596], [9.944, 9.722, 9.794], [7.582, 2.066, 9.682], [4.646, 1.092, 12.674], [0.085, 3.268, 6.208], [8.404, 0.289, 11.61], [4.84, 3.937, 10.693], [8.351, 9.051, 7.452], [9.152, 0.88, 8.037], [5.559, 10.349, 6.829], [7.587, 1.758, 14.673], [1.648, 3.853, 12.094], [2.138, 6.81, 7.472], [2.583, 2.881, 10.077], [1.229, 8.072, 14.542], [0.125, 1.612, 11.122], [3.57, 2.286, 12.396], [9.245, 4.48, 8.18], [2.243, 1.184, 7.862], [7.773, 6.522, 7.547], [10.009, 0.102, 11.17], [5.857, 8.286, 15.077], [9.147, 3.828, 6.672], [1.614, 5.299, 5.413], [8.378, 2.958, 13.886], [8.038, 7.598, 5.21], [1.598, 0.23, 5.46], [6.657, 4.666, 8.807], [1.607, 3.85, 6.218], [4.051, 5.562, 8.73], [10.165, 6.702, 6.576], [6.602, 9.758, 5.689], [7.515, 1.662, 11.286], [1.216, 6.734, 6.137], [6.231, 9.648, 10.405], [7.718, 4.364, 14.276], [4.874, 9.738, 9.575], [2.69, 1.112, 6.293], [8.895, 6.429, 11.652], [3.631, 5.074, 12.444], [1.452, 9.227, 13.432], [9.159, 7.992, 11.777], [3.885, 8.612, 11.776], [8.066, 5.465, 8.728], [4.487, 2.98, 8.305], [2.391, 8.262, 12.402], [8.619, 6.443, 6.174], [5.19, 9.317, 8.061], [2.451, 5.576, 8.484], [8.099, 9.102, 5.84], [5.474, 3.956, 21.972], [4.004, 7.456, 23.36], [2.708, 2.209, 23.735], [4.136, 3.712, 18.299], [5.15, 9.206, 23.785], [6.699, 5.651, 20.158], [1.575, 4.356, 17.782], [8.003, 3.958, 21.782], [2.286, 5.679, 15.119], [6.59, 5.706, 22.263], [1.34, 2.209, 22.26], [1.706, 2.37, 20.1], [9.634, 5.117, 16.737], [6.81, 6.914, 17.928], [1.341, 9.208, 22.257], [0.077, 6.062, 18.237], [10.402, 2.206, 23.786], [2.686, 7.444, 19.672], [6.925, 9.027, 19.948], [2.709, 9.211, 23.732], [2.707, 5.712, 23.734], [4.004, 0.456, 23.362], [5.627, 2.207, 18.376], [4.552, 0.563, 19.055], [2.533, 4.117, 19.595], [4.398, 8.113, 18.933], [7.362, 6.287, 12.137], [6.506, 9.496, 14.142], [2.929, 0.855, 15.906], [2.754, 7.458, 21.775], [1.65, 9.103, 20.113], [5.149, 5.705, 23.785], [6.777, 6.981, 14.888], [7.958, 5.709, 23.739], [6.64, 2.419, 20.084], [6.253, 0.65, 15.543], [0.224, 3.959, 21.973], [4.682, 0.983, 14.279], [0.225, 7.458, 21.972], [10.402, 9.208, 23.785], [9.255, 7.458, 23.365], [5.079, 4.479, 15.154], [9.211, 5.529, 19.658], [3.419, 4.317, 16.1], [1.713, 7.275, 17.841], [2.749, 7.575, 16.084], [4.003, 3.955, 23.363], [8.004, 0.458, 21.78], [4.01, 6.12, 17.054], [7.96, 2.21, 23.74], [8.005, 7.457, 21.781], [8.105, 3.831, 19.627], [1.354, 5.773, 20.043], [6.591, 2.208, 22.265], [6.715, 4.103, 17.96], [4.662, 1.738, 16.538], [3.873, 5.699, 19.955], [2.754, 0.458, 21.776], [5.476, 0.458, 21.973], [9.256, 0.456, 23.364], [0.225, 0.458, 21.969], [1.339, 5.709, 22.259], [5.299, 5.68, 18.586], [5.15, 2.207, 23.79], [6.592, 9.207, 22.262], [5.726, 9.506, 18.485], [5.478, 7.457, 21.972], [9.254, 3.957, 23.367], [7.959, 9.21, 23.738], [8.005, 7.273, 19.594], [2.751, 3.958, 21.778], [10.401, 5.708, 23.787], [1.697, 5.996, 13.048], [4.075, 10.17, 12.206], [1.191, 2.029, 13.228], [7.121, 8.701, 12.086], [0.156, 2.98, 16.831], [2.217, 2.766, 15.204], [8.233, 2.815, 12.212], [5.943, 9.172, 16.46], [9.358, 2.867, 18.532], [7.544, 5.387, 16.198], [4.341, 7.804, 14.823], [3.058, 9.502, 16.609], [9.942, 2.76, 14.359], [9.491, 7.709, 18.401], [6.798, 0.787, 17.545], [2.01, 0.096, 14.144], [5.654, 5.608, 13.316], [1.632, 1.276, 17.362], [0.252, 4.013, 10.425], [2.342, 0.473, 19.357]]}, "structure_after_r2SCAN": {"cell_angstrom": [10.5, 10.5, 29.0], "elements": "O O O O O O O O O Si O O Si Si O Si Si Si O O O O O O O Si O O O O O Si O O O O O O O O O O Si Si Si O Si O O O Si O O O Si Si O O Si Si Si O Si O Si Si O O Si O Si Si O Hf O O O O O O O Hf Hf O O O Hf Hf O Hf O O O Hf Hf O Hf O O O Hf O O O O O O Hf O O O O Hf O O Hf O Hf Hf O O O O Hf O Hf O O O O O Hf O Hf Hf O Hf Hf O Hf O Hf O O Ho O Ho Ho Ho O O O O Ho O O O O O O Gd O Ho Gd", "tags": "10010001001010111010110111011000110111100011001000000010111011111011000022212112122111212112221111111212121121222111112212211211122222122122212211111111111111111111", "positions_angstrom": [[4.145, 0.718, 9.587], [7.977, 2.748, 6.837], [0.426, 9.484, 7.42], [4.964, 7.637, 12.212], [2.584, 2.646, 5.71], [4.185, 0.449, 6.171], [9.515, 9.741, 5.233], [1.56, 5.554, 9.831], [2.039, 4.202, 7.736], [7.746, 1.691, 8.033], [0.23, 9.987, 12.381], [6.371, 1.012, 7.576], [3.333, 1.948, 8.932], [0.568, 9.525, 5.793], [10.033, 5.405, 12.141], [5.052, 4.31, 9.127], [3.226, 3.68, 11.453], [9.56, 9.828, 8.208], [3.699, 8.633, 10.083], [1.297, 8.131, 5.296], [8.831, 5.896, 10.048], [5.944, 1.428, 11.875], [8.597, 4.931, 5.596], [9.896, 9.689, 9.786], [7.536, 2.068, 9.652], [4.533, 1.058, 12.581], [0.085, 3.268, 6.208], [8.307, 0.27, 11.556], [4.802, 3.943, 10.703], [8.351, 9.051, 7.452], [9.152, 0.88, 8.037], [5.559, 10.349, 6.829], [7.425, 1.703, 14.553], [1.541, 3.811, 12.044], [2.138, 6.81, 7.472], [2.542, 2.884, 10.033], [1.067, 8.073, 14.427], [0.002, 1.647, 11.03], [3.476, 2.273, 12.331], [9.245, 4.48, 8.18], [2.243, 1.184, 7.862], [7.773, 6.522, 7.547], [9.909, 0.133, 11.118], [5.666, 8.24, 14.957], [9.147, 3.828, 6.672], [1.614, 5.299, 5.413], [8.232, 2.917, 13.819], [8.038, 7.598, 5.21], [1.598, 0.23, 5.46], [6.657, 4.666, 8.807], [1.607, 3.85, 6.218], [4.051, 5.562, 8.73], [10.165, 6.702, 6.576], [6.602, 9.758, 5.689], [7.417, 1.639, 11.244], [1.216, 6.734, 6.137], [6.159, 9.596, 10.416], [7.562, 4.32, 14.201], [4.818, 9.714, 9.564], [2.69, 1.112, 6.293], [8.826, 6.387, 11.65], [3.464, 5.098, 12.326], [1.334, 9.22, 13.327], [9.106, 7.938, 11.857], [3.776, 8.58, 11.703], [8.066, 5.465, 8.728], [4.486, 2.98, 8.312], [2.263, 8.249, 12.292], [8.619, 6.443, 6.174], [5.19, 9.317, 8.061], [2.451, 5.576, 8.484], [8.099, 9.102, 5.84], [5.224, 3.867, 21.754], [3.754, 7.368, 23.141], [2.458, 2.121, 23.516], [3.917, 3.652, 18.1], [4.901, 9.117, 23.567], [6.455, 5.572, 19.955], [1.382, 4.306, 17.573], [7.753, 3.869, 21.564], [2.093, 5.678, 14.968], [6.34, 5.617, 22.044], [1.09, 2.12, 22.041], [1.481, 2.294, 19.884], [9.455, 5.074, 16.526], [6.552, 6.836, 17.755], [1.091, 9.119, 22.039], [-0.16, 5.997, 18.052], [10.152, 2.117, 23.568], [2.429, 7.364, 19.489], [6.661, 8.929, 19.762], [2.459, 9.122, 23.514], [2.457, 5.624, 23.515], [3.754, 0.367, 23.144], [5.407, 2.142, 18.209], [4.344, 0.545, 18.904], [2.298, 4.037, 19.401], [4.078, 8.159, 18.772], [7.268, 6.246, 12.019], [6.376, 9.436, 14.038], [2.772, 0.811, 15.774], [2.504, 7.369, 21.556], [1.354, 8.984, 19.922], [4.899, 5.617, 23.566], [6.562, 6.916, 14.765], [7.708, 5.62, 23.52], [6.419, 2.361, 19.891], [6.11, 0.584, 15.441], [-0.026, 3.87, 21.754], [4.56, 0.912, 14.177], [-0.025, 7.37, 21.754], [10.152, 9.119, 23.567], [9.005, 7.369, 23.146], [4.854, 4.42, 15.033], [8.951, 5.466, 19.438], [3.185, 4.3, 15.961], [1.462, 7.206, 17.654], [2.555, 7.556, 15.974], [3.753, 3.867, 23.144], [7.754, 0.369, 21.562], [3.794, 6.103, 16.9], [7.71, 2.121, 23.521], [7.755, 7.368, 21.562], [7.872, 3.762, 19.443], [1.101, 5.675, 19.834], [6.341, 2.119, 22.046], [6.507, 4.036, 17.772], [4.494, 1.645, 16.4], [3.621, 5.635, 19.727], [2.504, 0.37, 21.558], [5.226, 0.369, 21.754], [9.006, 0.368, 23.145], [-0.025, 0.369, 21.75], [1.089, 5.621, 22.04], [5.078, 5.564, 18.407], [4.9, 2.118, 23.571], [6.342, 9.119, 22.044], [5.466, 9.466, 18.337], [5.228, 7.368, 21.753], [9.004, 3.868, 23.148], [7.71, 9.122, 23.519], [7.759, 7.201, 19.395], [2.501, 3.869, 21.56], [10.151, 5.619, 23.569], [1.566, 6.003, 12.939], [3.946, 10.15, 12.091], [1.056, 2.026, 13.176], [7.034, 8.628, 12.07], [-0.028, 2.912, 16.68], [2.081, 2.731, 15.044], [8.115, 2.806, 12.151], [5.754, 9.125, 16.336], [9.141, 2.849, 18.327], [7.384, 5.364, 16.1], [4.126, 7.847, 14.708], [2.844, 9.484, 16.528], [9.794, 2.7, 14.288], [9.239, 7.628, 18.194], [6.598, 0.731, 17.419], [1.917, 0.082, 14.016], [5.538, 5.486, 13.18], [1.42, 1.258, 17.148], [0.176, 4.024, 10.41], [2.109, 0.35, 19.146]]}, "notes_on_the_results": {"known_limit": "Where our DFT code holds a lanthanide's 4f shell in the core, it uses pslibrary's PAW files with an added f projector. That projector was set by agreement with VASP, so a repeat in VASP isn't wholly independent. "}, "run_times": ["melt and quench of 2 cells with the learned potential PET-MAD, 64 runs (164 atoms): 2,476 to 5,236 s each on 4 vCPUs (AMD EPYC, Intel Xeon).", "r²SCAN relaxation in VASP, 128 runs (164 atoms): 1,748 to 6,874 s each on 16 vCPUs (AMD EPYC, Intel Xeon).", "HSE06 single point in VASP, 4 runs (164 atoms): 1,313 to 2,103 s each on 16 vCPUs (AMD EPYC, Intel Xeon)."]}